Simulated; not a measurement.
{"formula": "Sc2Mn4Si3C3", "space_group": "C2/c", "property": "magnetic ground state among collinear orders", "method": {"name": "r²SCAN", "program": "dft", "known_error": "On metals of V to Ni other than oxides and halides in our tests, it told rightly whether a magnet has a net moment or is an antiferromagnet in 82 of 96, made strong magnets' net moments 14% too large on average, and gave moments to 13 of 22 that have no magnetic order. Its competing phases and elements may have used any of our builds. Put on one zero, their energies agreed within 0.13 meV per atom in nine of ten, but about one magnetic run in fifty ended in another state."}, "notes": ["The moments are spins alone, and a site's is that within a sphere whose radius is about 0.4 of its atom's shortest bond.", "A label such as Mn1 counts that element's sites, in the structure's order.", "The polarisation is averaged over about 0.1 eV, and is negative since it favours the spin of the negative moments.", "Moments that are too large can reverse the polarisation's sign, as they do in iron.", "In our tests r²SCAN made most magnetic metals' net moments too large, a few by over half. A weak moment can be several times too large, and even a large one may not be real."], "caution": "Some of these results are doubtful; see the notes after them.", "structure": {"cell": {"a": 8.829, "b": 5.136, "c": 12.788, "beta": 103.64}, "sites": [["Sc", "8f", 0.0441, 0.0835, 0.8838], ["Mn", "8f", 0.1097, 0.4101, 0.0833], ["Mn", "8f", 0.2259, 0.4177, 0.417], ["Si", "4e", 0, 0.4307, 0.25], ["Si", "8f", 0.2425, 0.1583, 0.25], ["C", "4c", 0.25, 0.25, 0], ["C", "8f", 0.0869, 0.2611, 0.5]], "relaxed_in": "r²SCAN", "starting_structure": "a calculated one from the Open Quantum Materials Database"}, "values": {"magnetic_order": "ferrimagnetic", "kind_of_order_is_decided_in_this_method": false, "net_moment_μB_per_formula_unit": 0.02, "magnetisation_T": 0.002, "site_moments_μB": {"Mn1": 2.13, "Mn2": -2.13}, "spin_polarisation_at_fermi_level_percent": -9, "list_of_orders": [{"order": "spins opposed in none of the Mn1–Mn2 pairs at 2.65 Å, all of the Mn2–Mn2 pairs at 2.68 Å and all of the Mn1–Mn1 pairs at 2.69 Å", "energy_meV_per_magnetic_atom": -69}, {"order": "the ground state's order (spins opposed in all of the Mn1–Mn2 pairs at 2.65 Å, none of the Mn2–Mn2 pairs at 2.68 Å and none of the Mn1–Mn1 pairs at 2.69 Å)", "energy_meV_per_magnetic_atom": -66}, {"order": "spins opposed in none of the Mn1–Mn2 pairs at 2.65 Å, all of the Mn2–Mn2 pairs at 2.68 Å and none of the Mn1–Mn1 pairs at 2.69 Å", "energy_meV_per_magnetic_atom": -55}, {"order": "parallel spins", "energy_meV_per_magnetic_atom": 0}]}, "ground_state": {"method": "r²SCAN", "program": "dft", "energy_above_hull_meV_per_atom": 83}, "notes_on_the_results": {"notes": ["Another order lies about as low in the rougher runs, and the net moment is small, so the kind of order isn't decided.", "By their coarse meshes of k-points, the list's energies can be several meV off.", "Its opposed Mn moments are equal, as in an antiferromagnet, and it counts as ferrimagnetic only because no symmetry relates their sites. Spins are parallel out to 2.69 Å, and opposed in all of the Mn1–Mn2 pairs at 2.72 Å and in all at 2.92 Å.", "This is the lowest state found from 59 collinear starts. The list's distances and energies, per Mn, are from rougher runs with fewer k-points, on the structure relaxed from parallel spins. With the two compared states relaxed and with the full k-points, this state lies 86 meV per Mn below parallel spins. The order that is lowest in the list ends 6.7 meV per Mn above this one. The list leaves out further states, from −52 up."]}}